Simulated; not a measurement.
{"material": "amorphous SiO₂/largely crystalline HfO₂ with an oxide layer of 75% Ba and 25% Lu", "family": "dipole layers between amorphous silica and largely crystalline hafnia", "design": {"dopant": "Ba", "codopant": "Lu", "share": 25}, "added_cations_1e14_per_cm2": {"Ba": 5.44, "Lu": 1.81}, "method": "Learned potentials made this structure. NEP89 quenched the two films, and PET-MAD relaxed them, and then, with every mass set to 25 u, melted the middle of the stack at 5000 K, held it at 3200 K for 4.5 ps, cooled it to 1400 K in 9 ps and then to 100 K, and relaxed it. r²SCAN at 500 eV (PAW, Γ point, dipole correction) then relaxed it for up to 12 steps, towards 0.12 eV/Å. Atoms tagged 0 stayed where the potentials put them, and those tagged 2 moved as one body. The undoped stacks' and crystalline oxides' values were calculated beforehand in the DFT code, with the same PAW files. A threshold shift is the vacuum step of a blank, which is the same stack with a layer of HfO₂, less this stack's.", "check_against_measurements": "This method missed its check: for six elements, differences between mean shifts were 0.32 V off, where 0.25 was allowed and predicting no change gives 0.44. That supports a large change's direction, and not its size. The other quantities are unchecked. No measured shift was compared for Ba. No measured shift was compared for Lu.", "limits": "There is no silicon channel, gate metal or fixed charge, and the layer was put at the interface by hand. The potentials have no explicit long-range electrostatics. PET-MAD's energies favour large dipoles more than r²SCAN's do, so it probably exaggerates differences between layers. The slab's free faces can set its gap. The melt's height is fixed by an assumed volume for each oxide, which the added thickness mostly repeats.", "note": "This is one small glass. Its step scatters from glass to glass by 0.6 to 1.2 V, depending on the layer, so only the mean of many is a prediction. A state's shares are as the DFT code divides it among the atoms, and another division would give other shares.", "zero_of_the_shifts": "The blank only adds HfO₂ to HfO₂, which should shift nothing, yet its vacuum step lies 0.26 ± 0.05 V from that of the stack with no layer, for an unknown cause. So the zero of these shifts is unsure by about that much, and those from the blank were mostly more negative than the measured ones.", "threshold_shift_of_all_cells_V": {"mean": -1.091, "standard_error": 0.083, "cells": 128, "mean_from_the_stack_with_no_layer": -0.827}, "r2SCAN": {"vacuum_step_hafnia_less_silica_eV": -0.512, "slab_gap_eV": 4.162, "highest_filled_state_shares": {"Si": 0.03, "O": 0.93, "Hf": 0.01, "Ba": 0.03, "Lu": 0.0}, "lowest_empty_state_shares": {"Si": 0.0, "O": 0.38, "Hf": 0.62, "Ba": 0.0, "Lu": 0.0}, "threshold_shift_V": -1.793, "largest_force_left_eV_per_angstrom": 0.104, "dopants": {"Ba": {"effective_coordination_number": 5.64, "oxygen_bond_angstrom": 2.734, "share_of_its_oxygens_on_Si": 0.68, "share_of_its_oxygens_on_Hf": 0.48}, "Lu": {"effective_coordination_number": 5.41, "oxygen_bond_angstrom": 2.219, "share_of_its_oxygens_on_Si": 0.58, "share_of_its_oxygens_on_Hf": 0.58}}, "Si_O_Si_bridges": 38, "oxygens_on_one_Si": 20, "O_O_bonds": 0}, "structure_from_the_learned_potentials": {"cell_angstrom": [10.5, 10.5, 30.0], "elements": "Si O Si Si Si O O Si O O Si O O O O O Si O Si O O O O Si O Si Si O O O O Si O O O Si Si Si O O O Si Si Si Si O Si O O O O O O Si O O Si O O O O O O O O O Si O O Si O O Hf Hf O O O O Hf O Hf O O O O O O O Hf O O O O Hf Hf O O O Hf Hf O O Hf Hf O O O Hf O O O O O O O Hf Hf O Hf O O O O O O O O Hf O Hf O Hf Hf O O Hf O Hf O Hf O Hf Hf O Ba Lu O O O Ba O O O Ba Ba Ba Ba O O O Lu", "tags": "00010100000110000111010101100011010000111011011010101100001101001110101121222121112211121121222212212221221122112221221111221112121121122122111111111111111111111", "positions_angstrom": [[4.517, 4.554, 6.403], [3.075, 4.313, 7.096], [4.161, 9.939, 6.42], [6.371, 5.209, 15.812], [8.043, 7.101, 6.486], [4.423, 0.467, 10.437], [4.951, 3.144, 5.747], [3.866, 0.668, 8.901], [1.1, 3.578, 8.763], [8.564, 9.489, 8.852], [5.426, 1.963, 6.764], [0.6, 8.634, 9.758], [9.357, 5.458, 12.244], [9.339, 2.092, 8.491], [1.422, 2.11, 6.656], [8.844, 5.83, 5.889], [1.598, 0.598, 7.236], [4.67, 10.422, 13.038], [1.643, 3.74, 14.228], [8.9, 7.656, 10.804], [9.036, 8.365, 6.548], [9.073, 7.816, 13.434], [6.899, 2.22, 7.329], [5.831, 0.867, 13.887], [2.257, 0.732, 8.715], [4.451, 6.836, 10.948], [9.526, 9.035, 10.168], [7.51, 6.721, 7.983], [4.508, 1.939, 8.118], [8.569, 0.456, 6.594], [2.532, 9.465, 11.334], [9.643, 7.051, 12.156], [5.689, 4.797, 7.51], [3.92, 7.726, 15.374], [2.621, 10.382, 6.201], [6.006, 6.187, 8.282], [9.541, 4.578, 6.605], [8.461, 1.982, 7.11], [4.937, 8.401, 11.396], [5.515, 6.246, 9.829], [9.504, 10.229, 11.229], [9.264, 9.726, 7.384], [6.779, 7.45, 17.822], [2.49, 8.485, 15.164], [1.624, 3.633, 7.21], [2.301, 5.213, 14.612], [1.709, 8.105, 10.857], [5.227, 0.574, 5.949], [4.573, 5.87, 12.22], [0.638, 4.596, 6.346], [0.922, 3.888, 12.757], [5.017, 7.252, 7.561], [2.015, 8.774, 13.716], [4.098, 9.818, 11.614], [9.304, 4.631, 8.238], [4.519, 5.859, 5.412], [5.155, 7.275, 5.935], [0.322, 10.137, 7.429], [7.279, 8.994, 17.543], [3.0, 2.866, 14.084], [6.736, 7.377, 5.551], [5.772, 0.911, 15.55], [4.384, 8.617, 5.514], [4.37, 9.854, 8.06], [4.777, 4.779, 15.774], [9.742, 3.434, 10.678], [9.89, 3.937, 12.252], [8.979, 3.137, 6.088], [7.954, 8.49, 20.381], [10.008, 3.449, 9.123], [2.916, 7.088, 10.388], [0.754, 7.323, 11.924], [3.697, 2.976, 23.068], [1.921, 6.877, 20.437], [8.94, 1.566, 22.582], [3.699, 1.604, 24.542], [1.95, 4.094, 22.766], [3.572, 0.294, 20.66], [0.198, 2.98, 23.063], [7.078, 2.61, 20.835], [5.251, 1.51, 20.484], [2.105, 9.781, 16.086], [5.446, 1.566, 22.582], [3.695, 6.864, 24.513], [1.521, 7.361, 16.107], [0.182, 7.73, 21.012], [7.127, 5.642, 20.645], [1.952, 9.351, 22.754], [5.207, 6.308, 20.463], [1.945, 9.993, 19.013], [7.198, 4.425, 24.586], [1.172, 5.222, 19.699], [3.694, 4.422, 24.588], [0.201, 8.234, 23.034], [5.446, 5.572, 24.152], [8.946, 4.091, 22.771], [10.055, 9.978, 17.173], [3.704, 9.66, 24.572], [8.951, 0.31, 24.16], [1.109, 8.782, 17.624], [5.446, 4.092, 22.776], [0.2, 4.425, 24.581], [7.2, 8.231, 23.038], [3.146, 5.963, 16.199], [0.197, 6.864, 24.506], [5.443, 6.819, 22.56], [5.775, 2.373, 13.278], [8.952, 9.657, 18.793], [5.455, 9.349, 22.757], [1.95, 6.824, 22.556], [4.374, 10.062, 17.504], [4.928, 4.842, 19.064], [7.195, 1.606, 24.543], [0.202, 9.662, 24.572], [0.2, 1.605, 24.533], [9.012, 2.027, 20.278], [3.702, 8.232, 23.036], [7.195, 6.865, 24.514], [8.869, 6.851, 20.303], [3.802, 7.987, 20.922], [7.89, 6.407, 18.397], [3.764, 2.848, 20.911], [8.942, 6.821, 22.556], [7.204, 9.661, 24.577], [0.285, 2.625, 21.0], [7.263, 0.188, 13.534], [5.79, 10.259, 19.625], [1.949, 5.572, 24.144], [10.148, 0.309, 20.033], [7.195, 2.978, 23.069], [3.409, 5.506, 20.89], [6.126, 0.403, 17.65], [8.947, 5.572, 24.147], [2.558, 4.609, 17.486], [5.478, 7.569, 18.826], [5.453, 0.31, 24.161], [1.954, 1.568, 22.58], [2.952, 4.121, 19.438], [8.95, 9.349, 22.755], [1.953, 0.31, 24.158], [8.014, 0.948, 18.579], [1.653, 1.089, 20.388], [3.92, 9.279, 19.29], [10.064, 7.783, 18.62], [10.394, 9.982, 13.7], [6.938, 4.083, 18.921], [2.07, 2.323, 18.935], [0.591, 3.209, 15.346], [7.26, 4.224, 16.726], [6.47, 7.896, 13.753], [6.682, 5.181, 14.244], [2.62, 7.578, 18.612], [9.012, 3.548, 19.032], [10.389, 5.006, 17.449], [2.941, 1.679, 16.513], [8.451, 2.387, 15.309], [7.66, 1.446, 11.204], [8.974, 2.863, 12.988], [6.414, 6.775, 16.362], [5.517, 2.158, 18.507], [4.711, 4.205, 13.578]]}, "structure_after_r2SCAN": {"cell_angstrom": [10.5, 10.5, 30.0], "elements": "Si O Si Si Si O O Si O O Si O O O O O Si O Si O O O O Si O Si Si O O O O Si O O O Si Si Si O O O Si Si Si Si O Si O O O O O O Si O O Si O O O O O O O O O Si O O Si O O Hf Hf O O O O Hf O Hf O O O O O O O Hf O O O O Hf Hf O O O Hf Hf O O Hf Hf O O O Hf O O O O O O O Hf Hf O Hf O O O O O O O O Hf O Hf O Hf Hf O O Hf O Hf O Hf O Hf Hf O Ba Lu O O O Ba O O O Ba Ba Ba Ba O O O Lu", "tags": "00010100000110000111010101100011010000111011011010101100001101001110101121222121112211121121222212212221221122112221221111221112121121122122111111111111111111111", "positions_angstrom": [[4.517, 4.554, 6.403], [3.075, 4.313, 7.096], [4.161, 9.939, 6.42], [6.125, 5.408, 15.622], [8.043, 7.101, 6.486], [4.424, 0.486, 10.422], [4.951, 3.144, 5.747], [3.866, 0.668, 8.901], [1.1, 3.578, 8.763], [8.564, 9.489, 8.852], [5.426, 1.963, 6.764], [0.53, 8.67, 9.78], [9.243, 5.459, 12.278], [9.339, 2.092, 8.491], [1.422, 2.11, 6.656], [8.844, 5.83, 5.889], [1.598, 0.598, 7.236], [4.552, 10.402, 12.995], [1.469, 3.848, 14.087], [8.851, 7.682, 10.848], [9.036, 8.365, 6.548], [9.113, 7.831, 13.44], [6.899, 2.22, 7.329], [5.725, 0.916, 13.734], [2.257, 0.732, 8.715], [4.376, 6.854, 10.852], [9.47, 9.056, 10.201], [7.51, 6.721, 7.983], [4.508, 1.939, 8.118], [8.569, 0.456, 6.594], [2.525, 9.433, 11.221], [9.646, 7.034, 12.166], [5.689, 4.797, 7.51], [3.608, 7.977, 14.997], [2.621, 10.382, 6.201], [6.006, 6.187, 8.282], [9.541, 4.578, 6.605], [8.461, 1.982, 7.11], [4.904, 8.402, 11.302], [5.506, 6.234, 9.816], [9.382, 10.278, 11.219], [9.264, 9.726, 7.384], [6.482, 7.735, 17.585], [2.165, 8.728, 14.863], [1.624, 3.633, 7.21], [1.857, 5.409, 14.41], [1.656, 8.077, 10.824], [5.227, 0.574, 5.949], [4.416, 5.884, 12.113], [0.638, 4.596, 6.346], [0.776, 3.798, 12.613], [5.017, 7.252, 7.561], [1.55, 8.935, 13.45], [4.053, 9.81, 11.552], [9.304, 4.631, 8.238], [4.519, 5.859, 5.412], [5.155, 7.275, 5.935], [0.322, 10.137, 7.429], [6.989, 9.272, 17.292], [2.903, 3.099, 13.997], [6.736, 7.377, 5.551], [5.664, 1.149, 15.366], [4.384, 8.617, 5.514], [4.37, 9.854, 8.06], [4.531, 4.994, 15.506], [9.598, 3.455, 10.645], [9.715, 3.919, 12.237], [8.979, 3.137, 6.088], [7.668, 8.864, 20.096], [10.008, 3.449, 9.123], [2.872, 7.106, 10.253], [0.739, 7.129, 11.779], [3.361, 3.344, 22.835], [1.588, 7.24, 20.228], [8.604, 1.933, 22.35], [3.363, 1.972, 24.31], [1.614, 4.462, 22.533], [3.216, 0.65, 20.424], [-0.138, 3.347, 22.831], [6.758, 2.949, 20.576], [4.906, 1.856, 20.251], [1.815, 10.075, 15.736], [5.109, 1.933, 22.349], [3.359, 7.231, 24.281], [1.28, 7.651, 15.921], [-0.151, 8.105, 20.771], [6.826, 6.014, 20.422], [1.616, 9.718, 22.521], [4.895, 6.656, 20.248], [1.68, 10.518, 18.603], [6.861, 4.792, 24.354], [0.838, 5.61, 19.441], [3.358, 4.789, 24.356], [-0.136, 8.602, 22.802], [5.109, 5.94, 23.919], [8.61, 4.459, 22.539], [9.748, 10.366, 16.846], [3.367, 10.028, 24.34], [8.614, 0.677, 23.927], [0.84, 9.175, 17.34], [5.109, 4.46, 22.544], [-0.137, 4.792, 24.348], [6.864, 8.598, 22.806], [2.901, 6.206, 15.817], [-0.14, 7.232, 24.273], [5.107, 7.187, 22.327], [5.642, 2.344, 12.962], [8.668, 9.99, 18.51], [5.118, 9.716, 22.524], [1.614, 7.191, 22.323], [4.111, 10.276, 17.246], [4.643, 5.155, 18.887], [6.858, 1.974, 24.311], [-0.134, 10.029, 24.34], [-0.137, 1.973, 24.301], [8.704, 2.357, 20.033], [3.365, 8.599, 22.803], [6.858, 7.232, 24.282], [8.56, 7.218, 20.068], [3.495, 8.347, 20.696], [7.624, 6.725, 18.167], [3.406, 3.19, 20.675], [8.605, 7.188, 22.324], [6.868, 10.029, 24.345], [-0.052, 2.985, 20.766], [7.129, 0.175, 13.412], [5.46, 10.591, 19.432], [1.613, 5.94, 23.912], [9.858, 0.663, 19.748], [6.859, 3.346, 22.836], [3.082, 5.873, 20.665], [5.819, 0.683, 17.444], [8.611, 5.94, 23.914], [2.312, 5.066, 17.274], [5.187, 7.862, 18.587], [5.116, 0.678, 23.928], [1.617, 1.935, 22.348], [2.641, 4.512, 19.206], [8.614, 9.717, 22.522], [1.617, 0.678, 23.926], [7.702, 1.268, 18.278], [1.338, 1.497, 20.122], [3.578, 9.644, 19.07], [9.777, 8.187, 18.337], [10.021, 10.245, 13.725], [6.646, 4.41, 18.744], [1.716, 2.759, 18.691], [0.464, 3.276, 15.232], [6.984, 4.446, 16.573], [6.5, 7.968, 13.527], [6.54, 5.306, 14.079], [2.236, 8.053, 18.471], [8.729, 3.831, 18.748], [10.142, 5.443, 17.165], [2.67, 1.922, 16.414], [8.429, 2.484, 15.532], [7.547, 1.518, 11.105], [8.802, 2.857, 12.996], [6.117, 6.993, 16.143], [5.151, 2.448, 18.27], [4.683, 4.21, 13.377]]}, "run_times": ["melt and quench of 2 cells with the learned potential PET-MAD, 64 runs (161 atoms): 1,954 to 5,116 s each on 4 vCPUs (AMD EPYC, Intel Xeon).", "r²SCAN relaxation, 128 runs (161 atoms): 110 to 1,022 s each on 16 vCPUs (AMD EPYC, Intel Xeon).", "HSE06 single point, 4 runs (161 atoms): 421 to 685 s each on 16 vCPUs (AMD EPYC, Intel Xeon)."]}